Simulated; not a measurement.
{"formula": "NdAlGe", "space_group": "I4_1md", "property": "relaxed structure and ground state", "method": {"name": "vdW-DF-cx", "program": "VASP 6.6.1", "in_general": "The crystal is relaxed with density functional theory in VASP, a plane-wave PAW code, using vdW-DF-cx, a nonlocal van der Waals functional, with spin. DFT starts from a learned potential's guess (PET-MAD or PET-OMat) where that lies near the starting structure, and from the starting structure too where the guess goes far. A few collinear magnetic orders are tried wherever a moment survives, and the relaxation keeps the starting symmetry unless such an order lowers it. All this is at 0 K, for perfectly ordered crystals, without zero-point energy, spin–orbit coupling or a Hubbard U. VASP gives the energies, forces and stresses, and our own optimiser moves the atoms and the cell, with the stress corrected for the finite cutoff.", "caveats": ["Holding 4f in the core can leave false steps in formation energy against La and Lu, which keep it in the valence. We haven't measured them in vdW-DF-cx. A frozen 4f shell overstates the lanthanides' contraction. In our r²SCAN tests against measured cells, insulators' volumes were typically 2% too large with Pr or Nd and 1 to 2% too small with Dy to Tm, against 0.5% too large with Y, La or Lu.", "Our PAW files hold the 4f electrons of Nd in the core, as those of a trivalent ion, so its 4f moments and levels are left out unless a method treats that shell by name."]}, "notes": ["Nd is calculated as trivalent, with its 4f electrons held in the core, so their moment and levels are left out.", "Holding 4f in the core can leave false steps in formation energy against La and Lu, which keep it in the valence. We haven't measured them in vdW-DF-cx. A frozen 4f shell overstates the lanthanides' contraction. In our r²SCAN tests against measured cells, insulators' volumes were typically 2% too large with Pr or Nd and 1 to 2% too small with Dy to Tm, against 0.5% too large with Y, La or Lu."], "structure": {"cell": {"a": 4.219, "c": 14.68}, "sites": [["Nd", "4a", 0, 0, 0], ["Al", "4a", 0, 0, 0.4156], ["Ge", "4a", 0, 0, 0.5812]], "relaxed_in": "vdW-DF-cx", "starting_structure": "a calculated one from the Materials Project", "before_relaxation": {"space_group": "I4_1md", "cell": {"a": 4.268, "c": 14.655}, "sites": [["Nd", "4a", 0, 0, 0], ["Al", "4a", 0, 0, 0.416], ["Ge", "4a", 0, 0, 0.5821]]}}, "values": {"volume_Å3_per_atom": 21.78, "density_g_per_cm3": 6.2, "formation_energy_eV_per_atom": -0.736, "band_gap_eV": 0.0, "magnetic_order_without_4f_moments": "none"}, "notes_on_the_results": {"notes": ["Relaxed NdAlGe: space group I4_1md, 6 atoms in the primitive cell, 21.78 Å³ per atom, 6.20 g/cm³", "Neighbours: Nd has 6 Ge (4 at 3.21 and 2 at 3.25 Å) and 6 Al (2 at 3.22 and 4 at 3.23 Å). Al has 3 Ge (1 at 2.43 and 2 at 2.45 Å) and 6 Nd (2 at 3.22 and 4 at 3.23 Å). Ge has 3 Al (1 at 2.43 and 2 at 2.45 Å) and 6 Nd (4 at 3.21 and 2 at 3.25 Å).", "Formation energy: −0.736 eV per atom, from double hcp Nd (space group P6_3/mmc), fcc Al (space group Fm-3m) and Ge (space group Fd-3m).", "Magnetism: no moments. No lower state came from starting with parallel spins. Nd's 4f moment is left out, since its 4f electrons are held in the core.", "Band gap (vdW-DF-cx): none, as the valence and conduction bands overlap, by at least 0.23 eV. The density of states at the Fermi level, averaged over about 0.1 eV, is 0.05 per eV per atom."]}, "run_times": {"this_calculation": ["VASP, vdW-DF-cx single point, 5 runs (6 atoms): from 18 s (36 k-points, spin-polarised, light settings) to 43 s (400 k-points) on 16 vCPUs (AMD EPYC), summing to 2.5 min.", "The learned potential PET-OMat, finite-difference Hessian to precondition DFT's relaxation (6 atoms): 7 s on 4 vCPUs (Intel Xeon).", "VASP, vdW-DF-cx relaxation (6 atoms, 64 k-points, 4 steps): 62 s on 16 vCPUs (AMD EPYC).", "VASP, vdW-DF-cx single point with band energies (6 atoms, 400 k-points, bands at 487 k-points): 2.6 min on 16 vCPUs (AMD EPYC).", "Together these used 97 vCPU-minutes."]}}